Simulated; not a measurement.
{"formula": "C8HN4O2Rb", "space_group": "P2_1/c", "property": "band gap", "method": {"name": "HSE06, without phonons or spin–orbit coupling, but for the values that name the coupling", "program": "dft", "known_error": "In our tests on 150 semiconductors to which it gave 1 to 4 eV, HSE06 missed the measured gap by 0.3 eV on average, and was up to about 1 eV too narrow in ionic ones."}, "notes": ["Coordinates of k are in the reciprocal axes of the conventional cell."], "structure": {"cell": {"a": 4.106, "b": 9.547, "c": 21.549, "beta": 96.1}, "sites": [["Rb", "4e", 0.1523, 0.11, 0.402], ["C", "4e", 0.1652, 0.1176, 0.2204], ["C", "4e", 0.275, 0.5157, 0.4375], ["C", "4e", 0.317, 0.2076, 0.6564], ["C", "4e", 0.3338, 0.7381, 0.9576], ["C", "4e", 0.3381, 0.0523, 0.1724], ["C", "4e", 0.3739, 0.5925, 0.6694], ["C", "4e", 0.396, 0.6464, 0.4198], ["C", "4e", 0.4336, 0.1551, 0.1324], ["O", "4e", 0.0452, 0.0616, 0.2635], ["O", "4e", 0.3615, 0.092, 0.6352], ["N", "4e", 0.1539, 0.2384, 0.7069], ["N", "4e", 0.1742, 0.093, 0.9498], ["N", "4e", 0.2727, 0.6485, 0.9909], ["N", "4e", 0.3965, 0.7137, 0.6679], ["H", "4e", 0.0626, 0.1625, 0.7333]], "relaxed_in": "r²SCAN+rVV10", "starting_structure": "a measured one from the Crystallography Open Database"}, "values": {"band_gap_eV": 2.21, "gap_type": "indirect", "valence_top_at": "zone-boundary point k = (0.5, 0, 0)", "conduction_bottom_at": "Γ", "least_direct_gap_eV": 2.38, "least_direct_gap_at": "Γ", "band_gap_with_spin_orbit_eV": 2.21}, "ground_state": {"method": "r²SCAN+rVV10", "program": "dft", "energy_above_hull_meV_per_atom": 286, "band_gap_eV": 1.59, "magnetic_order": "none"}, "notes_on_the_results": {"notes": ["Spin–orbit coupling doesn't change the gap in r²SCAN on this structure, and so is taken not to change HSE06's."]}, "run_times": {"this_property": ["HSE06 single point with band energies (64 atoms, 15 k-points, bands at 7 k-points): 46 s on 32 vCPUs (AMD EPYC).", "r²SCAN single point, 2 runs (64 atoms): 8 s (12 k-points) and 21 s (54 k-points) on 16 vCPUs (AMD EPYC).", "r²SCAN single point with band energies, 2 runs (64 atoms, 12 k-points): 16 s (bands at 10 k-points) and 26 s (bands at 41 k-points) on 16 vCPUs (AMD EPYC).", "r²SCAN+SOC single point with band energies (64 atoms, 12 k-points, with a search for the band edges over many further k-points): 38 s on 16 vCPUs (AMD EPYC).", "Together these used 54 vCPU-minutes.", "Of these, the runs added for a study of the band edges with spin–orbit coupling (methods run: r²SCAN, r²SCAN+SOC) used 29 vCPU-minutes.", "A calculation may also rest on runs that weren't added for it."]}}